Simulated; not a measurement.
{"material": "amorphous SiO₂/largely crystalline HfO₂ with an oxide layer of Be, at 10.9×10¹⁴ cations/cm²", "family": "thinner and thicker dipole layers between amorphous silica and largely crystalline hafnia", "design": {"dopant": "Be", "codopant": null, "share": 50, "cations": 12}, "added_cations_1e14_per_cm2": {"Be": 10.88}, "method": "Learned potentials made this structure. NEP89 quenched the two films, and PET-MAD relaxed them, and then, with every mass set to 25 u, melted the middle of the stack at 5000 K, held it at 3200 K for 4.5 ps, cooled it to 1400 K in 9 ps and then to 100 K, and relaxed it. r²SCAN at 500 eV (PAW, Γ point, dipole correction) then relaxed it for up to 12 steps, towards 0.12 eV/Å. Atoms tagged 0 stayed where the potentials put them, and those tagged 2 moved as one body. The undoped stacks' and crystalline oxides' values were calculated beforehand in the DFT code, with the same PAW files. A threshold shift is the vacuum step of a blank, which is the same stack with a layer of HfO₂, less this stack's. The blank's layer has as many cations as this one. What HSE06 adds to the blank is taken from a blank with eight. No cell was tested for whether bonds still join the silica to the hafnia.", "check_against_measurements": "At this dose the method failed its check. With La, Al and Y, mean shifts from the blank were 0.37 V off, where predicting no shift gives 0.29, though the three came out in the measured order. From the stack with no layer, which wasn't the check's zero, they were 0.20 V off. The measured values were interpolated or scaled from other doses, and the other elements and quantities are unchecked at this one. No measured shift was compared for Be.", "limits": "There is no silicon channel, gate metal or fixed charge, and the layer was put at the interface by hand. The potentials have no explicit long-range electrostatics. PET-MAD's energies favour large dipoles more than r²SCAN's do, so it probably exaggerates differences between layers. The slab's free faces can set its gap. The melt's height is fixed by an assumed volume for each oxide, which the added thickness mostly repeats.", "note": "This is one small glass. Its step scatters from glass to glass by 0.6 to 1.2 V, depending on the layer, so only the mean of many is a prediction. A state's shares are as the DFT code divides it among the atoms, and another division would give other shares.", "zero_of_the_shifts": "The blank only adds HfO₂ to HfO₂, which should shift nothing, yet its vacuum step lies 0.41 ± 0.05 V from that of the stack with no layer, for an unknown cause. So the zero of these shifts is unsure by about that much, and those from the blank were mostly more negative than the measured ones. This layer's mean shift is negative from the blank and positive from the stack with no layer, so the calculation doesn't show which way it moves a threshold.", "threshold_shift_of_all_cells_V": {"mean": -0.054, "standard_error": 0.084, "cells": 128, "mean_from_the_stack_with_no_layer": 0.356}, "r2SCAN": {"vacuum_step_hafnia_less_silica_eV": -1.82, "slab_gap_eV": 4.261, "highest_filled_state_shares": {"Si": 0.0, "O": 0.93, "Hf": 0.03, "Be": 0.04}, "lowest_empty_state_shares": {"Si": 0.0, "O": 0.4, "Hf": 0.59, "Be": 0.0}, "threshold_shift_V": 0.237, "largest_force_left_eV_per_angstrom": 0.102, "dopants": {"Be": {"effective_coordination_number": 3.28, "oxygen_bond_angstrom": 1.594, "share_of_its_oxygens_on_Si": 0.45, "share_of_its_oxygens_on_Hf": 0.59}}, "Si_O_Si_bridges": 42, "oxygens_on_one_Si": 13, "O_O_bonds": 0}, "structure_from_the_learned_potentials": {"cell_angstrom": [10.5, 10.5, 28.0], "elements": "Si Si O O O O O Si O O Si O O O Si O O O Si O O Si Si O O O O Si O O O O Si O Si O Si O Si O O O O O Si O Si Si Si O O Si Si O O O O O O Si O O O O O Si O Si Si O Si O O O O Hf O Hf Hf Hf O O O O O O Hf Hf Hf O O O Hf Hf Hf O O O O O Hf O O O O Hf Hf O O Hf O Hf O O O Hf Hf O O O Hf Hf O O Hf O Hf Hf O Hf O Hf O O O O O O O O O O O O O Be Be O O O O Be O Be O O O Be Be Be Be Be O Be O Be Be O", "tags": "000111010100000011001001000110110001111011011111100000000101101100010110222122122112112112122112112122221111222212121212121111222122111111112222111111111111111111111111", "positions_angstrom": [[7.484, 8.54, 6.13], [7.099, 0.85, 6.118], [1.597, 6.34, 5.787], [3.975, 1.789, 12.998], [4.108, 5.786, 11.494], [10.1, 0.719, 13.896], [4.735, 9.194, 8.796], [1.746, 9.065, 11.607], [6.748, 2.186, 5.252], [9.985, 2.44, 11.412], [2.865, 2.581, 6.254], [6.34, 3.605, 7.362], [8.898, 7.745, 6.176], [1.711, 3.65, 5.818], [1.023, 4.974, 6.429], [5.766, 0.5, 7.018], [2.359, 7.672, 12.265], [9.058, 5.909, 15.067], [5.43, 6.338, 5.893], [4.28, 2.982, 5.614], [5.472, 3.415, 11.62], [6.027, 9.98, 8.268], [9.657, 0.68, 7.948], [0.702, 4.548, 14.841], [5.428, 6.012, 7.508], [2.886, 7.628, 7.744], [1.308, 4.886, 8.031], [2.508, 6.222, 11.51], [1.971, 6.339, 9.987], [9.919, 5.189, 6.237], [6.829, 0.04, 9.567], [10.095, 6.431, 10.673], [6.574, 5.019, 8.145], [10.076, 2.051, 8.743], [5.82, 3.424, 5.821], [1.776, 2.359, 10.129], [4.917, 1.873, 11.708], [1.444, 5.17, 12.237], [9.426, 7.715, 11.297], [6.456, 7.503, 5.463], [4.216, 1.574, 10.253], [0.052, 4.397, 10.008], [7.07, 8.876, 7.678], [0.078, 8.839, 11.57], [4.938, 4.629, 10.667], [6.25, 5.011, 9.746], [9.775, 4.451, 15.496], [3.094, 2.611, 14.034], [8.19, 9.9, 10.192], [3.097, 2.569, 7.854], [2.08, 8.963, 5.658], [1.762, 10.338, 6.488], [2.645, 7.499, 6.139], [8.332, 1.097, 7.138], [2.472, 10.2, 7.932], [7.482, 9.965, 5.318], [10.321, 6.966, 8.188], [2.452, 9.044, 10.135], [4.007, 6.961, 5.45], [0.619, 5.84, 9.207], [1.792, 10.412, 12.454], [2.395, 1.121, 5.734], [9.39, 10.117, 9.119], [3.792, 4.069, 9.692], [0.201, 0.15, 6.818], [9.241, 6.435, 7.066], [7.943, 5.784, 7.758], [0.218, 2.756, 10.042], [3.154, 8.936, 8.666], [8.197, 8.278, 10.42], [3.204, 2.593, 9.443], [5.884, 4.93, 5.165], [5.654, 4.204, 20.818], [5.657, 7.705, 20.812], [8.182, 0.711, 21.012], [10.475, 7.598, 18.776], [8.179, 7.709, 21.009], [4.398, 0.704, 22.395], [5.67, 0.787, 18.736], [9.648, 4.207, 22.407], [2.928, 7.701, 21.002], [8.082, 2.297, 13.054], [4.46, 2.495, 18.345], [0.407, 0.717, 20.814], [1.919, 4.21, 17.326], [3.358, 8.135, 17.354], [4.399, 4.202, 22.401], [8.236, 2.471, 17.327], [9.072, 9.526, 13.675], [5.688, 2.456, 22.775], [9.036, 2.958, 15.323], [0.404, 4.205, 20.824], [9.648, 7.708, 22.396], [4.75, 7.832, 15.313], [0.317, 4.228, 18.75], [3.248, 2.45, 22.83], [1.518, 9.279, 19.144], [1.567, 2.45, 19.17], [0.44, 9.459, 22.758], [6.885, 0.767, 17.14], [1.816, 9.455, 21.291], [0.406, 7.703, 20.814], [2.932, 0.708, 21.005], [3.249, 9.452, 22.816], [1.554, 6.06, 19.139], [0.239, 0.611, 18.645], [5.687, 4.316, 18.602], [9.5, 5.844, 19.239], [8.498, 5.963, 22.829], [9.651, 0.708, 22.399], [5.659, 0.715, 20.816], [1.812, 2.455, 21.304], [0.575, 7.107, 16.875], [5.687, 9.456, 22.763], [6.898, 2.464, 19.2], [7.064, 5.957, 21.301], [2.744, 2.354, 17.398], [8.179, 4.208, 21.021], [9.61, 4.394, 17.119], [3.249, 5.957, 22.827], [5.137, 7.942, 18.572], [7.066, 9.459, 21.299], [4.218, 9.874, 18.719], [4.377, 5.887, 18.142], [8.1, 9.494, 17.291], [9.492, 9.425, 18.806], [4.397, 7.702, 22.391], [1.812, 5.952, 21.303], [8.501, 9.458, 22.827], [2.438, 6.25, 17.154], [0.438, 5.959, 22.775], [7.064, 2.458, 21.306], [6.765, 9.431, 19.082], [4.904, 9.31, 14.116], [8.629, 7.388, 17.535], [6.084, 8.246, 16.849], [6.822, 6.006, 19.118], [9.619, 2.476, 18.799], [9.375, 0.652, 17.062], [9.261, 4.762, 12.569], [8.5, 2.457, 22.835], [5.688, 5.956, 22.767], [0.44, 2.454, 22.778], [2.928, 4.204, 21.018], [8.925, 7.458, 12.854], [2.73, 9.583, 18.114], [8.213, 6.229, 18.48], [5.365, 6.269, 14.387], [1.564, 2.492, 13.487], [3.258, 4.235, 13.929], [8.438, 10.471, 11.681], [4.044, 5.494, 14.424], [7.37, 10.367, 13.959], [10.421, 5.095, 11.538], [1.94, 0.497, 17.46], [3.132, 6.451, 15.313], [6.818, 3.932, 17.108], [9.462, 7.215, 16.108], [5.859, 10.255, 13.484], [7.515, 0.964, 12.526], [1.565, 4.291, 13.601], [9.079, 1.926, 14.162], [9.077, 8.707, 15.509], [8.978, 3.244, 12.259], [5.981, 0.738, 12.162], [8.96, 5.986, 13.494], [0.964, 1.071, 13.086], [3.355, 2.144, 15.54]]}, "structure_after_r2SCAN": {"cell_angstrom": [10.5, 10.5, 28.0], "elements": "Si Si O O O O O Si O O Si O O O Si O O O Si O O Si Si O O O O Si O O O O Si O Si O Si O Si O O O O O Si O Si Si Si O O Si Si O O O O O O Si O O O O O Si O Si Si O Si O O O O Hf O Hf Hf Hf O O O O O O Hf Hf Hf O O O Hf Hf Hf O O O O O Hf O O O O Hf Hf O O Hf O Hf O O O Hf Hf O O O Hf Hf O O Hf O Hf Hf O Hf O Hf O O O O O O O O O O O O O Be Be O O O O Be O Be O O O Be Be Be Be Be O Be O Be Be O", "tags": "000111010100000011001001000110110001111011011111100000000101101100010110222122122112112112122112112122221111222212121212121111222122111111112222111111111111111111111111", "positions_angstrom": [[7.484, 8.54, 6.13], [7.099, 0.85, 6.118], [1.597, 6.34, 5.787], [4.022, 1.693, 12.882], [4.156, 5.749, 11.504], [10.184, 0.69, 13.844], [4.735, 9.194, 8.796], [1.782, 9.016, 11.614], [6.748, 2.186, 5.252], [10.038, 2.412, 11.412], [2.865, 2.581, 6.254], [6.34, 3.605, 7.362], [8.898, 7.745, 6.176], [1.711, 3.65, 5.818], [1.023, 4.974, 6.429], [5.766, 0.5, 7.018], [2.396, 7.623, 12.251], [9.176, 5.859, 15.007], [5.43, 6.338, 5.893], [4.28, 2.982, 5.614], [5.549, 3.35, 11.58], [6.027, 9.98, 8.268], [9.657, 0.68, 7.948], [0.849, 4.529, 14.8], [5.428, 6.012, 7.508], [2.886, 7.628, 7.744], [1.308, 4.886, 8.031], [2.554, 6.18, 11.484], [2.013, 6.318, 9.97], [9.919, 5.189, 6.237], [6.857, 0.022, 9.558], [10.146, 6.399, 10.658], [6.574, 5.019, 8.145], [10.076, 2.051, 8.743], [5.82, 3.424, 5.821], [1.811, 2.277, 10.12], [5.007, 1.801, 11.633], [1.505, 5.113, 12.206], [9.442, 7.667, 11.271], [6.456, 7.503, 5.463], [4.295, 1.514, 10.18], [0.107, 4.363, 10.008], [7.07, 8.876, 7.678], [0.099, 8.784, 11.625], [4.972, 4.582, 10.674], [6.257, 4.997, 9.741], [9.91, 4.415, 15.426], [3.225, 2.551, 13.951], [8.22, 9.863, 10.154], [3.097, 2.569, 7.854], [2.08, 8.963, 5.658], [1.762, 10.338, 6.488], [2.645, 7.499, 6.139], [8.332, 1.097, 7.138], [2.472, 10.2, 7.932], [7.482, 9.965, 5.318], [10.321, 6.966, 8.188], [2.447, 9.02, 10.13], [4.007, 6.961, 5.45], [0.637, 5.835, 9.207], [1.846, 10.348, 12.473], [2.395, 1.121, 5.734], [9.418, 10.084, 9.089], [3.795, 4.017, 9.742], [0.201, 0.15, 6.818], [9.241, 6.435, 7.066], [7.943, 5.784, 7.758], [0.261, 2.721, 10.037], [3.154, 8.936, 8.666], [8.235, 8.241, 10.376], [3.238, 2.539, 9.436], [5.884, 4.93, 5.165], [5.864, 4.119, 20.686], [5.866, 7.62, 20.679], [8.392, 0.626, 20.88], [10.678, 7.528, 18.659], [8.389, 7.624, 20.877], [4.608, 0.619, 22.263], [5.87, 0.707, 18.608], [9.857, 4.122, 22.275], [3.138, 7.616, 20.87], [8.132, 2.247, 13.026], [4.668, 2.414, 18.22], [0.617, 0.632, 20.681], [2.124, 4.129, 17.213], [3.557, 8.053, 17.232], [4.609, 4.117, 22.268], [8.416, 2.386, 17.237], [9.208, 9.471, 13.588], [5.898, 2.371, 22.643], [9.2, 2.922, 15.236], [0.613, 4.12, 20.692], [9.858, 7.623, 22.264], [4.95, 7.72, 15.204], [0.52, 4.153, 18.626], [3.458, 2.365, 22.697], [1.733, 9.196, 19.01], [1.775, 2.362, 19.047], [0.649, 9.374, 22.626], [7.077, 0.68, 17.015], [2.026, 9.37, 21.158], [0.616, 7.618, 20.681], [3.142, 0.622, 20.872], [3.459, 9.367, 22.684], [1.773, 5.992, 19.004], [0.442, 0.533, 18.505], [5.887, 4.25, 18.453], [9.723, 5.773, 19.154], [8.708, 5.878, 22.696], [9.861, 0.623, 22.266], [5.868, 0.63, 20.684], [2.022, 2.37, 21.171], [0.763, 7.04, 16.748], [5.897, 9.37, 22.63], [7.122, 2.377, 19.061], [7.274, 5.872, 21.168], [2.948, 2.272, 17.295], [8.389, 4.123, 20.889], [9.757, 4.356, 17.048], [3.459, 5.872, 22.694], [5.339, 7.877, 18.441], [7.276, 9.374, 21.167], [4.416, 9.81, 18.569], [4.592, 5.815, 17.982], [8.296, 9.414, 17.17], [9.7, 9.356, 18.681], [4.606, 7.617, 22.258], [2.021, 5.867, 21.171], [8.71, 9.373, 22.695], [2.624, 6.172, 17.019], [0.648, 5.874, 22.642], [7.274, 2.373, 21.173], [6.961, 9.352, 18.96], [5.038, 9.192, 14.002], [8.83, 7.31, 17.444], [6.289, 8.17, 16.727], [7.056, 5.893, 18.993], [9.839, 2.398, 18.672], [9.569, 0.584, 16.936], [9.295, 4.719, 12.535], [8.71, 2.372, 22.702], [5.897, 5.871, 22.635], [0.65, 2.369, 22.645], [3.138, 4.118, 20.886], [8.915, 7.395, 12.807], [2.932, 9.504, 17.972], [8.447, 6.111, 18.352], [5.574, 6.149, 14.286], [1.668, 2.445, 13.478], [3.4, 4.169, 13.826], [8.518, 10.434, 11.628], [4.223, 5.418, 14.29], [7.487, 10.279, 13.893], [10.476, 5.045, 11.526], [2.144, 0.417, 17.327], [3.316, 6.374, 15.176], [6.993, 3.84, 16.964], [9.65, 7.155, 16.017], [5.98, 10.171, 13.403], [7.604, 0.903, 12.496], [1.684, 4.24, 13.557], [9.172, 1.883, 14.094], [9.267, 8.636, 15.414], [9.005, 3.207, 12.226], [6.076, 0.682, 12.114], [8.962, 5.936, 13.45], [1.059, 1.029, 13.096], [3.561, 2.088, 15.442]]}, "run_times": ["melt and quench of 2 cells with the learned potential PET-MAD, 64 runs (168 atoms): 2,757 to 4,748 s each on 4 vCPUs (AMD EPYC, Intel Xeon).", "r²SCAN relaxation, 128 runs (168 atoms): 110 to 756 s each on 16 vCPUs (AMD EPYC, Intel Xeon).", "HSE06 single point, 4 runs (168 atoms): 396 to 638 s each on 16 vCPUs (AMD EPYC, Intel Xeon)."]}